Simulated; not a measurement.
{"formula": "Fe2IrAl", "space_group": "F-43m", "property": "relaxed structure and formation energy", "method": {"name": "r²SCAN", "program": "dft", "known_error": "On magnetic metals in our tests, it missed measured formation enthalpies by 0.08 eV per atom and volumes by 2% on average. Its competing phases and elements may have used any of our builds. Put on one zero, their energies agreed within 0.13 meV per atom in nine of ten, but about one magnetic run in fifty ended in another state."}, "notes": ["A learned potential took the relaxation's first steps, and DFT finished it. No distortion of lower symmetry was looked for, except any that an order of spins or orbitals brings, so the crystal may be unstable against one.", "The values with spin–orbit coupling rest on a further run, with no atom moved and the spins started along c. All the others leave it out.", "The hull is built from a list of measured and predicted phases of these elements, in the same method. Most of those were relaxed by a learned potential and then loosely by DFT, which in a few left the potential's cell as it was.", "In our tests the cohesive energies of 22 transition metals missed by 0.4 eV per atom on average, and a compound carries its elements' errors in proportion.", "The states at the Fermi level are averaged over about 0.1 eV.", "A label such as Fe1 counts that element's sites, in the structure's order.", "The formation energy is relative to ferromagnetic bcc Fe, fcc Ir and fcc Al.", "Our list of phases has no other structure of this formula, so none was compared.", "r²SCAN puts the magnetic metals Cr, Fe and Co too low in energy beside many of their compounds, so one that has been made can seem unstable, most of all where that element is among its competing phases. In our tests, the formation energies of CoSb, Co₂P, Zr₂Co, HfCo₂, FeGe, FeSi and Cr₃Si lay about 0.1 to 0.2 eV per atom above measured ones, but those of Pt's alloys with Cr or Fe (CrPt₃, FePt, FePt₃ and Fe₃Pt) lay about as far below.", "r²SCAN can give a metal moments that are too large, or that the real one lacks, and can choose the wrong order."], "values": {"formation_energy_eV_per_atom": -0.425, "energy_above_hull_meV_per_atom": 93, "cohesive_energy_eV_per_atom": 5.44, "band_gap_eV": 0.0, "states_at_fermi_level_per_eV_per_atom": 0.68, "unenhanced_sommerfeld_coefficient_mJ_per_K2_per_mol_of_atoms": 1.61, "density_g_per_cm3": 10.73, "volume_Å3_per_atom": 12.8, "magnetic_order": "ferromagnetic", "kind_of_order_is_decided_in_this_method": true, "net_moment_μB_per_formula_unit": 5.53, "formation_energy_with_spin_orbit_eV_per_atom": -0.42, "band_gap_with_spin_orbit_eV": 0.0, "states_at_fermi_level_with_spin_orbit_per_eV_per_atom": 0.63, "dimensions_of_bonding": 3, "is_polar": false, "nearest_neighbours_Å": {"Fe–Al": 2.55, "Fe–Fe": 2.55, "Fe–Ir": 2.55}, "neighbours": {"Fe1": "4 Fe at 2.55 Å, 4 Al at 2.55 Å and 6 Ir at 2.95 Å", "Fe2": "4 Fe at 2.55 Å, 4 Ir at 2.55 Å and 6 Al at 2.95 Å", "Ir": "10 Fe (4 at 2.55 and 6 at 2.95 Å) and 4 Al at 2.55 Å", "Al": "10 Fe (4 at 2.55 and 6 at 2.95 Å) and 4 Ir at 2.55 Å"}, "lowest_mixture_of_other_formulas": [{"formula": "IrAl", "space_group": "Pm-3m", "share_of_atoms": 0.5, "formation_energy_eV_per_atom": -1.037, "structure_is_from": "the Materials Project"}, {"formula": "Fe", "share_of_atoms": 0.5}], "energy_above_that_mixture_meV_per_atom": 93}, "structure": {"cell": {"a": 5.894}, "sites": [["Fe", "4a", 0, 0, 0], ["Fe", "4c", 0.25, 0.25, 0.25], ["Ir", "4b", 0.5, 0.5, 0.5], ["Al", "4d", 0.75, 0.75, 0.75]], "relaxed_in": "r²SCAN", "before_relaxation": {"source": "a calculated one from the Open Quantum Materials Database", "space_group": "F-43m", "cell": {"a": 5.893}, "sites": [["Fe", "4a", 0, 0, 0], ["Fe", "4c", 0.25, 0.25, 0.25], ["Ir", "4b", 0.5, 0.5, 0.5], ["Al", "4d", 0.75, 0.75, 0.75]]}}, "run_times": {"relaxation_and_ground_state": ["The learned potential PET-OMat, first guess at the structure, which DFT may not use (4 atoms): 8 s on 4 vCPUs (Intel Xeon).", "r²SCAN single point, 10 runs: from 5 s (4 atoms, 6×6×6 k-mesh, spin-polarised) to 45 s (8 atoms, 864 k-points, spin-polarised) on 4 vCPUs (Intel Xeon), summing to 2.8 min.", "r²SCAN single point, 3 runs (16 atoms, spin-polarised): from 8 s (256 k-points, light settings) to 15 s (500 k-points) on 16 vCPUs (AMD EPYC), summing to 32 s.", "r²SCAN relaxation (4 atoms, 9×9×9 k-mesh, spin-polarised, 5 steps): 9 s on 4 vCPUs (Intel Xeon).", "r²SCAN relaxation, 4 runs (spin-polarised): from 5 s (8 atoms, 392 k-points, 6 steps) to 20 s (16 atoms, 256 k-points, 5 steps) on 16 vCPUs (AMD EPYC), summing to 38 s.", "r²SCAN single point with band energies (4 atoms, 16×16×16 k-mesh, bands at 145 k-points, spin-polarised): 20 s on 4 vCPUs (Intel Xeon).", "r²SCAN single point with density of states (4 atoms, 14×14×14 k-mesh, spin-polarised): 15 s on 4 vCPUs (Intel Xeon).", "r²SCAN+SOC single point with density of states (4 atoms, 14×14×14 k-mesh): 14 s on 16 vCPUs (AMD EPYC).", "Together these used 37 vCPU-minutes."]}}